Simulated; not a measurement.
{"formula": "InGa2Sn3", "space_group": "Pn-3m", "property": "Mössbauer parameters", "of": {"nucleus": "119Sn"}, "method": {"name": "r²SCAN", "program": "dft", "known_error": "In our tests its isomer shifts missed 27 measured ones by 0.12 mm/s on average, and its splittings were typically a quarter off, and too large for tin(II)."}, "notes": ["The parameters are for atoms at rest. Velocities are for the γ ray of 23.87 keV. The splitting has the sign of eQVzz, for the excited level's tabulated quadrupole moment Q of −132 mb (Stone, IAEA, INDC(NDS)-0833, 2021).", "The isomer shift is against CaSnO₃ or SnO₂, from the density at the nucleus by a straight line that is fitted to the measured shifts of 27 sites. How well it ranks similar crystals hasn't been tested.", "Spin–orbit coupling is left out, which can move the gradients at and beside In and Sn. In our tests it moved some heavy elements' by next to nothing, and Bi's in Bi₂Se₃ by over half.", "The remaining notes are on the crystal's structure and ground state.", "r²SCAN puts grey tin, the reference for Sn, about 0.1 eV per atom too far below white tin, the metal (against the real difference in Mehl et al., arXiv:2010.07168). So a metal's formation energy can be about 0.1 eV too high for each Sn atom, as our fit to measured intermetallics also finds, with a wide scatter. That changes its energy above the hull only where elemental Sn is a competing phase."], "structure": {"origin_choice": 2, "cell": {"a": 6.819}, "sites": [["In", "2a", 0.25, 0.25, 0.25], ["Ga", "4b", 0, 0, 0], ["Sn", "6d", 0.25, 0.75, 0.75]], "relaxed_in": "r²SCAN", "starting_structure": "a calculated one from the Alexandria database"}, "values": {"sites": {"Sn": {"isomer_shift_mm_per_s": 2.82, "quadrupole_splitting_mm_per_s": 0.06}}}, "ground_state": {"method": "r²SCAN", "program": "dft", "energy_above_hull_meV_per_atom": 162, "magnetic_order": "none"}, "notes_on_the_results": {"notes": ["At Sn, a coarser mesh of k-points changes the quadrupole splitting by 0.03 mm/s.", "So its gradient, in 10²¹ V/m², isn't given as a value: Vzz = −0.77 along ⟨100⟩ and η = 0.", "By Löwdin's projections, Sn's valence shell holds 1.55 s and 2.20 p electrons, of which the p orbital along the axis of Vzz holds 0.74 electrons, and the two across it 0.73 each on average. These counts move charge from anions to cations, so they compare only between sites with like neighbours, and to about 0.03 electron. In our tests an imbalance of under 0.2 electron followed the gradient poorly. In a few test crystals an s electron was worth about +3.6 mm/s of shift, and a p electron −0.4."]}, "run_times": {"this_property": ["r²SCAN single point with electric field gradients, 2 runs (12 atoms): 15 s (250 k-points) and 34 s (686 k-points) on 4 vCPUs.", "r²SCAN single point (12 atoms, 250 k-points): 11 s on 4 vCPUs (AMD EPYC).", "Together these used 4.0 vCPU-minutes."]}}